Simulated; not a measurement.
{"property": "core-level binding energies and their shifts (XPS)", "surface": "fluorinated monoclinic HfO₂(001), with 7.6 bridging F per nm²", "species": "SiMe3Cl (chlorotrimethylsilane), adsorbed whole. Its Cl is bonded to 1 Hf of the surface.", "structure_from": "r²SCAN+rVV10 in our DFT code relaxed it, after a search with a learned potential. It's the lowest structure found in which the adsorbate stays whole, but the search also met a lower product of a reaction. In that functional it lies at -0.83 eV from the clean slab and the free adsorbate.", "series": ["Core levels after adsorption of trimethylsilyl compounds, Me3SiX, on fluorinated monoclinic HfO₂(001), with 7.6 bridging F per nm², changing the group X", "Core levels after adsorption of the methylchlorosilanes on fluorinated monoclinic HfO₂(001), with 7.6 bridging F per nm², changing the number of Cl", "Core levels after adsorption of SiMe3Cl on monoclinic HfO₂(001), changing how the surface is ended"], "slab": "The slab was cut from the bulk crystal, with 4 trilayers, of which the lowest is held. Water was split on it, at places that were sought with the learned potential PET-MAD and ranked in r²SCAN+rVV10, and each OH was then replaced by F. Its back has the same ending, which is held too. Here its cell has 16 F, 56 O, 32 Hf, Si, 3 C, 9 H and Cl in all, on 1.06 nm², which makes 0.95 of the added species per nm². A form in which half of the F have changed places with O is lower by about 0.01 eV for each F. The clean face is metastable, as a rearranged form of a slab of 104 atoms lies about 0.2 eV lower in r²SCAN+rVV10.", "definition": "A binding energy is the energy that takes one electron out of that atom's core shell, with the other electrons relaxed and the nuclei held, as in the main line of an X-ray photoelectron spectrum (XPS). It counts from the clean face's vacuum level, with the substrate's own lines held where they are on the clean face, as spectra are aligned in practice. A measured spectrum counts from the sample's Fermi level, and so lies several eV lower, so it's the distances between the lines here, the substrate's included, that compare with one. A shift is this line less the other, so that a positive one is a higher binding energy. Its initial-state part is the change in the depth of the shell's Kohn–Sham level without a hole, and its final-state part is the rest, which is negative where the hole is better screened. Satellites, multiplets and vibrations are left out.", "method": "Plane-wave PAW DFT in VASP 6.6.1, in r²SCAN, HSE06 and PBEsol, all on that one structure, with a cutoff of 450 eV, real-space projectors, Gaussian smearing of 0.05 eV, the Γ point, and the Coulomb kernel cut off across the vacuum. The PAW files are F, O, Hf_sv_GW, Si_GW, C, H and Cl_GW. Each energy is the difference of two self-consistent total energies, with and without the hole (ΔSCF). The hole is spherical and has no spin, and the rest of the core is frozen. The runs have no spin. The electron leaves the slab. Our own classical correction turns the thin slab, with a hole in every cell, into a thick solid with one hole. It treats the hole as a charge in a layered dielectric (after Komsa and Pasquarello, Phys. Rev. Lett. 110, 095505, 2013), whose permittivity is the slab's own answer to a field in r²SCAN. With a hole the bands' fillings are held, with few or no empty bands, so VASP's warnings of too few bands and of their order are expected. The energy is minimised until a step gains under 3 meV, or for at most 16 steps (twice, if those still gain over 30), in PBEsol from the ground state's orbitals, and then in each other functional from the last one's. That aims at the state which grows out of the ground state, though where the hole pulls an empty level down, electrons can drift into it. Charges are Bader's, from critic2, and count the hole's own. They're only a rough guide to a shift, since a hole makes its atom's basin swell, and the border between two atoms of one element moves easily. So a species' gain of Bader electrons overstates what the hole draws from the slab, most of all where its atom is bonded to the surface. A bond here is a distance within about 0.4 Å of the sum of two covalent radii.", "scale": "The calculation gives only differences, so each functional is made to match one measured line of each element, which no shift depends on: Si 2p3/2 at 107.1 eV in SiH4 gas (our estimate from the 107.3 eV that Ozaki et al., 2016 give for Si 2p, which we take for the doublet's centre); Cl 2p3/2 at 207.39 eV in HCl gas (as given by Beach, 1985); C 1s at 290.84 eV in CH4 gas (as given by Wang and Chong, 2025); Hf 4f7/2 at 14.2 eV from the Fermi level in hafnium (as given by the X-Ray Data Booklet), with HSE06 made to match r²SCAN on HfCl4 gas instead; O 1s at 539.9 eV in H2O gas (as given by Ozaki et al., 2016). ", "known_errors": "Our lab check was on OH, water and small molecules on oxides, half of them on TiO₂. r²SCAN missed 14 measured shifts between two lines of one element in one sample by 0.30 eV on average, or 11% of their mean size (HSE06 by 0.31 eV and PBEsol by 0.29 eV), and by 1.1 at most, and had the right sign in 14 of the 14 of 0.2 eV or more. It missed 4 distances between lines of unlike elements by 0.34 eV on average, or 0.16% (HSE06 by 0.26 eV and PBEsol by 0.53 eV), and by 0.5 at most. That met our own marks. It had no case like this one, with such a species on this sort of substrate, so these values' errors may be larger. A transition metal's own line in a compound is less sure: r²SCAN missed 6 measured shifts of Ti, Cr, Fe and Co between gases by 0.45 eV on average, or 18% (HSE06 by 0.30 eV). The scale of Hf is set in a metallic crystal, and carries over to other materials less well. On such scales r²SCAN's binding energies of gases were off from measurements by -0.1 to +0.1 eV for Sn, -1.2 to -0.3 eV for Ti, -1.1 to -0.3 eV for Cr, +0.3 to +0.4 eV for Fe and +0.2 to +0.9 eV for Co (at most 0.3%), and no other element was tested. A distance between such a line and another element's has that error too, and shifts between like compounds should be surer. On the molecules by which we chose the PAW files, r²SCAN's shifts differed on average from those of all-electron PySCF, whose whole core relaxes, by 0.18 eV for Si (7%; 6 molecules; 0.11 eV in the final-state part alone), 0.09 eV for Cl (3%; 7 molecules; 0.03 eV in the final-state part alone), 0.05 eV for C (1%; 10 molecules; 0.03 eV in the final-state part alone), 0.04 eV for Hf (2%; 3 molecules; 0.25 eV in the final-state part alone) and 0.03 eV for O (2%; 8 molecules; 0.05 eV in the final-state part alone). In tests on a few insulators and semiconductors, a line moved by 0.03 eV on average and 0.16 at most with the holes twice as far apart, at the same coverage (21 holes, in PBEsol); by 0.03 eV on average and 0.10 at most with a thicker slab (9 holes, in PBEsol); by 0.01 eV on average and 0.08 at most with a finer k-mesh (15 holes, in PBEsol); by 0.03 eV on average and 0.13 at most with a cutoff of 600 eV and exact projectors (9 holes, in r²SCAN). Between our thin slabs of one compound, the distance of the substrate's own lines from each other varies by up to about 0.4 eV (0.7 in SrTiO₃). No shift of a surface species from a free molecule was checked against measurements, and such a one also has the error of the face's vacuum level. The lines are for this coverage, and include the field of the species in the other cells. In three PBEsol tests outside metals, a quarter of the coverage moved a line by 0.14 to 0.37 eV, or 14 to 27% of the species' change to the vacuum level. A line also depends on its structure: bonds 0.02 Å shorter moved one molecule's Hf 4f by 0.22 eV.", "substrate": {"about": "Its own lines are of a hole on one atom near the clean slab's middle, which is only 5 Å under its outermost atoms, moved by their initial-state shifts to the mean of that element's atoms there.", "binding_energy_eV": {"Hf 4f7/2": {"r²SCAN": 22.56, "HSE06": 22.59, "PBEsol": 22.15}, "O 1s": {"r²SCAN": 536.44, "HSE06": 536.48, "PBEsol": 536.52}}, "standard_deviation_of_those_atoms'_levels_in_r²SCAN_eV": {"Hf": 0.04, "O": 0.17}, "electronic_permittivity_in_the_slab's_middle_in_r²SCAN": 4.3, "change_of_the_vacuum_level_from_the_clean_face's_in_r²SCAN_eV": -1.07}, "lines": [{"line": "Si 2p3/2", "atom": "Si1", "which_is": "Si in SiMe3Cl, bonded to 3 C and Cl", "atoms_like_it_with_itself": 1, "bond_lengths_ang": {"C": [1.85, 1.85, 1.86], "Cl": [2.14]}, "height_over_the_clean_face's_outermost_heavy_atom_ang": 2.9, "binding_energy_eV": {"r²SCAN": 107.16, "HSE06": 107.22, "PBEsol": 107.07}, "shifts": [{"from": "free SiMe3Cl's Si bonded to 3 C and Cl", "eV": {"r²SCAN": 0.25, "HSE06": 0.27, "PBEsol": 0.17}, "initial-state_part_in_r²SCAN_eV": 1.18, "final-state_part_in_r²SCAN_eV": -0.93}], "in_r²SCAN": {"bader_charge_without_and_with_the_hole_e": [2.79, 1.88], "species'_gain_of_bader_electrons_with_the_hole": 0.08, "correction_for_the_hole's_images_already_included_eV": 3.67}}, {"line": "Cl 2p3/2", "atom": "Cl2", "which_is": "Cl in SiMe3Cl, bonded to Si, and to Hf of the surface", "atoms_like_it_with_itself": 1, "bond_lengths_ang": {"Si": [2.14], "surface Hf": [2.81]}, "height_over_the_clean_face's_outermost_heavy_atom_ang": 1.5, "binding_energy_eV": {"r²SCAN": 205.64, "HSE06": 205.65, "PBEsol": 205.57}, "shifts": [{"from": "free SiMe3Cl's Cl bonded to Si", "eV": {"r²SCAN": 0.32, "HSE06": 0.35, "PBEsol": 0.25}, "initial-state_part_in_r²SCAN_eV": 1.6, "final-state_part_in_r²SCAN_eV": -1.28}], "in_r²SCAN": {"bader_charge_without_and_with_the_hole_e": [-0.74, -0.01], "species'_gain_of_bader_electrons_with_the_hole": 0.11, "correction_for_the_hole's_images_already_included_eV": 3.5}}, {"line": "C 1s", "atom": "C3", "which_is": "C in SiMe3Cl, bonded to 3 H and Si", "atoms_like_it_with_itself": 3, "bond_lengths_ang": {"H": [1.09, 1.09, 1.09], "Si": [1.85]}, "height_over_the_clean_face's_outermost_heavy_atom_ang": 2.1, "binding_energy_eV": {"r²SCAN": 289.96, "HSE06": 290.01, "PBEsol": 289.94}, "shifts": [{"from": "free SiMe3Cl's C bonded to 3 H and Si", "eV": {"r²SCAN": -0.18, "HSE06": -0.16, "PBEsol": -0.25}, "initial-state_part_in_r²SCAN_eV": 0.89, "final-state_part_in_r²SCAN_eV": -1.07}], "in_r²SCAN": {"bader_charge_without_and_with_the_hole_e": [-0.85, -1.45], "species'_gain_of_bader_electrons_with_the_hole": 0.07, "range_of_the_like_atoms'_initial-state_shifts_from_this_one_eV": [0.0, 0.16], "correction_for_the_hole's_images_already_included_eV": 3.57}}, {"line": "Hf 4f7/2", "atom": "Hf4", "which_is": "surface Hf bonded to 4 O and 2 F, and to Cl of the species", "atoms_like_it_with_itself": 1, "bond_lengths_ang": {"O": [1.93, 2.04, 2.13, 2.21], "F": [2.1, 2.15], "species Cl": [2.81]}, "height_over_the_clean_face's_outermost_heavy_atom_ang": -1.0, "binding_energy_eV": {"r²SCAN": 22.68, "HSE06": 22.71, "PBEsol": 22.25}, "shifts": [{"from": "the substrate's own line", "eV": {"r²SCAN": 0.12, "HSE06": 0.12, "PBEsol": 0.11}, "initial-state_part_in_r²SCAN_eV": -0.1, "final-state_part_in_r²SCAN_eV": 0.22}], "in_r²SCAN": {"bader_charge_without_and_with_the_hole_e": [2.64, 2.8], "correction_for_the_hole's_images_already_included_eV": 3.06}}], "agreement_of_the_functionals": {"shifts_whose_sign_they_agree_on": 4, "shifts_whose_sign_they_disagree_on": 0, "their_mean_span": "0.08 eV, or 36% of the shifts' mean size"}, "clean_face's_top_atoms'_binding_energies_in_r²SCAN_eV": ["Hf bonded to 4 O and 2 F, 1.1 Å deep: 22.73", "Hf bonded to 5 O and 2 F, 1.4 Å deep: 22.87"], "structure": {"about": "In Å, with z along the outward normal. The atoms with lines are numbered, and the rest of the species and the slab's nearest atoms follow.", "cell_ang": [[10.179, 0.0, 0.0], [0.0, 10.368, 0.0], [0.0, 0.0, 26.0]], "atoms": ["Si1 0.00 0.00 0.00", "Cl2 0.35 1.59 -1.39", "C3 0.53 -1.60 -0.78", "Hf4 -0.77 1.01 -3.89", "C -1.81 0.07 0.41", "H -2.06 -0.73 1.11", "H -2.07 1.03 0.86", "H -2.40 -0.06 -0.50", "C 1.08 0.46 1.44", "H 0.97 -0.27 2.24", "H 2.13 0.49 1.14", "H 0.81 1.44 1.84", "H 1.57 -1.56 -1.10", "H 0.44 -2.39 -0.03", "H -0.11 -1.85 -1.62", "O -2.15 2.11 -3.09", "O 0.57 2.39 -4.56", "F -1.76 -0.50 -2.81", "O -1.31 -0.51 -5.28", "F 0.89 -0.31 -3.58", "O -1.76 2.02 -5.60", "O -1.97 -3.04 -3.06", "F 3.33 -0.47 -2.86", "O 3.12 -3.04 -3.06", "O 0.60 -2.84 -4.60", "Hf 2.29 -1.71 -4.25", "Hf -2.84 3.50 -4.25", "O 3.13 2.16 -3.06", "Hf -0.19 3.11 -6.51", "Hf -2.80 -1.69 -4.23", "Hf -0.76 -4.21 -3.99", "F -4.20 -0.25 -3.48", "Hf -2.42 0.49 -6.94"]}, "run_times": ["the ground state of a slab in VASP, in PBEsol and then r²SCAN and then HSE06, with its answer to a field (118 atoms): 2,616 s on 16 vCPUs (AMD EPYC).", "a core hole of a slab in VASP, in PBEsol and then r²SCAN and then HSE06, 4 runs (118 atoms): 1,334 to 1,837 s each on 16 vCPUs (AMD EPYC, Intel Xeon)."]}